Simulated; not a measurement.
{"formula": "Zr2RhGa3", "space_group": "Cm", "property": "relaxed structure and formation energy", "method": {"name": "r²SCAN", "program": "dft", "known_error": "On alloys and other crystals with few anions or none in our tests, it missed measured formation enthalpies by 0.05 eV per atom and volumes by 1.5% on average. Its competing phases and elements may have used any of our builds. Put on one zero, their energies agreed within 0.13 meV per atom in nine of ten, but about one magnetic run in fifty ended in another state."}, "notes": ["A learned potential took the relaxation's first steps, and DFT finished it. No distortion of lower symmetry was looked for, except any that an order of spins or orbitals brings, so the crystal may be unstable against one.", "The hull is built from a list of measured and predicted phases of these elements, in the same method. Most of those were relaxed by a learned potential and then loosely by DFT, which in a few left the potential's cell as it was.", "In our tests the cohesive energies of 22 transition metals missed by 0.4 eV per atom on average, and a compound carries its elements' errors in proportion.", "The states at the Fermi level are averaged over about 0.1 eV.", "A label such as Zr1 counts that element's sites, in the structure's order.", "The formation energy is relative to ω-Zr (lower in r²SCAN than its usual form), fcc Rh and α-Ga.", "Our list of phases has no other structure of this formula, so none was compared."], "values": {"formation_energy_eV_per_atom": -0.724, "energy_above_hull_meV_per_atom": 61, "cohesive_energy_eV_per_atom": 4.95, "band_gap_eV": 0.0, "states_at_fermi_level_per_eV_per_atom": 0.59, "unenhanced_sommerfeld_coefficient_mJ_per_K2_per_mol_of_atoms": 1.38, "density_g_per_cm3": 7.92, "volume_Å3_per_atom": 17.29, "magnetic_order": "none", "dimensions_of_bonding": 3, "is_polar": true, "nearest_neighbours_Å": {"Rh–Ga": 2.46, "Ga–Ga": 2.52, "Zr–Ga": 2.9}, "neighbours": {"Zr1": "9 Ga at 2.90 to 3.07 Å, 3 Rh (2 at 3.04 and 1 at 3.07 Å) and 2 Zr at 3.29 and 3.33 Å", "Zr2": "9 Ga at 2.91 to 3.24 Å, 3 Rh (1 at 2.91 and 2 at 2.94 Å) and 2 Zr at 3.29 and 3.33 Å", "Rh": "4 Ga (3 at 2.46 and 1 at 2.60 Å) and 6 Zr at 2.91 to 3.07 Å", "Ga1": "3 Ga (2 at 2.52 and 1 at 2.56 Å), 1 Rh at 2.60 Å and 6 Zr at 2.93 to 3.07 Å", "Ga2": "1 Rh at 2.46 Å, 3 Ga (2 at 2.52 and 1 at 2.84 Å) and 6 Zr at 2.90 to 3.24 Å", "Ga3": "2 Rh at 2.46 Å, 2 Ga at 2.56 and 2.84 Å and 6 Zr at 2.93 to 3.09 Å"}, "lowest_mixture_of_other_formulas": [{"formula": "Zr3Rh2Ga4", "space_group": "P-6", "share_of_atoms": 0.5, "formation_energy_eV_per_atom": -0.826, "structure_is_by_analogy": true}, {"formula": "Zr3RhGa5", "space_group": "P-62m", "share_of_atoms": 0.5, "formation_energy_eV_per_atom": -0.744, "structure_is_by_analogy": true}], "energy_above_that_mixture_meV_per_atom": 61}, "structure": {"cell": {"a": 9.871, "b": 4.259, "c": 6.518, "beta": 130.79}, "sites": [["Zr", "2a", 0, 0, 0], ["Zr", "2a", 0.0758, 0, 0.5783], ["Rh", "2a", 0.3685, 0, 0.5728], ["Ga", "2a", 0.3707, 0, 0.1765], ["Ga", "2a", 0.6918, 0, 0.9663], ["Ga", "2a", 0.7032, 0, 0.4133]], "relaxed_in": "r²SCAN", "before_relaxation": {"source": "a calculated one from the Alexandria database", "space_group": "Cm", "cell": {"a": 9.93, "b": 4.315, "c": 6.501, "beta": 130.58}, "sites": [["Zr", "2a", 0, 0, 0], ["Zr", "2a", 0.0732, 0, 0.5756], ["Rh", "2a", 0.3665, 0, 0.5762], ["Ga", "2a", 0.3696, 0, 0.176], ["Ga", "2a", 0.6914, 0, 0.9642], ["Ga", "2a", 0.7022, 0, 0.4139]]}}, "notes_on_the_results": {"notes": ["No lower state came from starting with parallel or opposed spins."]}, "run_times": {"relaxation_and_ground_state": ["The learned potential PET-MAD, first guess at the structure, which DFT may not use (6 atoms): 8 s on 4 vCPUs (AMD EPYC).", "r²SCAN single point, 8 runs (6 atoms): from 10 s (320 k-points, light settings) to 27 s (900 k-points) on 4 vCPUs (AMD EPYC), summing to 2.4 min.", "r²SCAN single point, 4 runs (12 atoms, spin-polarised, light settings): from 13 s (180 k-points) to 17 s (160 k-points) on 16 vCPUs (AMD EPYC), summing to 59 s.", "r²SCAN relaxation (6 atoms, 360 k-points, 7 steps): 15 s on 16 vCPUs (AMD EPYC).", "r²SCAN single point with band energies (6 atoms, 486 k-points, bands at 596 k-points): 12 s on 16 vCPUs (AMD EPYC).", "Together these used 33 vCPU-minutes."]}}